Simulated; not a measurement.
{"step": "Al(CH3CH(CH2)CH3)3Cl* → Al(CH3CH(CH2)CH3)2Cl* + CH3CH(CH2)CH3*", "abbreviations": {"CH3CH(CH2)CH3": "isobutyl, C4H9"}, "face": "IrAl(110)", "about": "Part of a network of reactions for the thermal atomic layer deposition of IrAl on itself. The slab was cut from the crystal at rev-vdW-DF2's lattice (a = 3.006 Å), and is 6.5 Å thick, with its lowest 50% of atoms held and Al and Ir outermost. In rev-vdW-DF2 it had the lowest surface energy, by only 1 to 3%, of 8 endings of 5 low-index faces that aren't polar, each in its smallest cell, at chemical potentials midway between those of the film's equilibria with its two neighbouring solids. In rev-vdW-DF2's tests of this slab with Cl, CO and an adatom, a finer k-mesh than the energies' moved an energy of adsorption by up to 0.04 eV (2.2%), a wider cell (where the site was the same) by 0.02 eV (1.0%), and more held layers by 0.08 eV (4.1%), where the percentages are of those energies' mean size.", "method": "Plane-wave PAW DFT in our DFT code. rev-vdW-DF2 made the structures and vibrations, from starts that learned potentials proposed, and r²SCAN+rVV10, optB88-vdW and RPBE are single points on those structures. optB88-vdW is close kin to rev-vdW-DF2, so their agreement shows little, and RPBE has no dispersion, so it binds large fragments too weakly. A star marks what is adsorbed. Each fragment is alone in its cell on a clean face, where a film that grows is crowded and rough. Energies are electronic, with no zero-point energy unless they say so. The slab is Al56Ir56, with its lowest 56 atoms held, in a cell of 1.79 nm² by 27.5 Å, with a dipole correction. Its k-mesh is 2×2 shifted for structures and 2×2 shifted for energies, which are extrapolated from a Gaussian smearing of 0.2 eV. Each energy had a search for lower electronic states. rev-vdW-DF2's also tested for a magnet, and the other methods have spin only where it found one. Wavenumbers are with the slab held still, so by the reduced mass the stretch of a bond to one of its atoms is too low, by up to about half where that atom is much the lighter. Reactants and products are each at their lowest found, and apart, from runs that aren't among those timed here. Atoms count as bonded within 1.22 times the sum of their covalent radii plus 0.1 Å, and hollows of different stacking aren't told apart.", "search": "The learned potential PET-MAD began 18 scans and 40 guesses with the bonds half made, and refined the lowest, which it also tried at 24 other places. Another learned potential climbed from 32 copies of the lowest tops. A second search began from a low pose of Al(CH3CH(CH2)CH3)3Cl* that DFT had relaxed, and DFT also tried pulling that apart. DFT tried 3 of the lowest paths, and a lower one may exist. Moves between sites and conformers are taken to be faster than the step. One calculator jumped between all these structures, which is the likely cause of any warning on its trajectory's energy.", "known_errors": ["Against 15 barriers of small molecules on Ru, Rh, Ir and NiAl, derived from measurements (three are those of functionals that match molecular beams, one of them RPBE), the mean absolute error was 0.41 eV (46% of the mean size) in rev-vdW-DF2, 0.50 (55%) in r²SCAN+rVV10, 0.35 (39%) in optB88-vdW and 0.16 (18%) in RPBE. On average rev-vdW-DF2 put the 7 from the gas 0.56 eV (77%) too low, the 5 splittings on the surface 0.29 eV (31%) too low and the 3 recombinations 0.28 eV (22%) too high. In rev-vdW-DF2, 29 differences between them of over 0.2 eV (0.87 on average) were 58% off, and 86% had the right sign. So rev-vdW-DF2 missed our pass mark (0.2 eV and 25%, with differences under 50% off and 85% right in sign). RPBE met it. Trends between faces are barely tested. No measured case had a halogen, a precursor or a large ligand, or was on Mo or a silicide.", "In all 26 whole reactions that were checked against tabulated enthalpies (of metal halides, carbonyls and RuO₄), all four methods put the way from the gaseous precursor to the film too far uphill, by a mean 1.6 to 1.9 eV a molecule (47% to 57% of the mean size). Their spread doesn't show this error, and how it's shared among the steps is unknown.", "A random 162 steps were searched again on PET-MAD alone, about three times as hard and from another seed. In rev-vdW-DF2 its top was over 0.1 eV lower (about 14% of a typical barrier) in 24, and that much higher in 11. Only 10 of the lower ones were converged saddles that lead to the products, and those were at most 0.5 eV lower.", "As a test of the program alone, VASP made r²SCAN+rVV10 single points on the same structures for 1099 steps of smaller fragments without spin. Its barriers differed from our DFT code's by a mean 0.004 eV (0.6% of their mean size), and by at most 0.03."], "outcome": "The top is a saddle that was converged on DFT's forces, with a negative curvature along its mode. DFT relaxations from its two sides gave the structures before and after it. Those could stop at 0.05 eV/Å, so either may be a shelf and no true minimum. It's the highest point of a path of several stages, not all of which DFT followed. The reactants are still whole on both sides of this saddle, so it only changes how they're bound. This stage only stretches the bond past its limit, and the step then ends over a later saddle, 0.01 eV lower in rev-vdW-DF2.", "top_above_the_reactants_eV": {"rev-vdW-DF2": 0.16, "r²SCAN+rVV10": 0.16, "optB88-vdW": 0.16, "RPBE": 0.3, "range": "0.14 eV, 72% of their mean size (0.00 eV without RPBE)"}, "rates": {"about": "By transition-state theory, at kT/h over the highest in free energy of the top and the two sides, with no tunnelling, diffusion or count of equivalent paths. Where two fragments meet, a constant is per site, and is to be multiplied by both coverages. The adsorbate's atoms vibrate harmonically on a rigid slab, with imaginary modes and those under 50 cm⁻¹ raised to that, which understates the entropy of what is loosely bound.", "°C": [200, 300, 400], "forward": {"rev-vdW-DF2_zero_point_change_to_the_top_eV": -0.08, "rev-vdW-DF2_prefactor_over_the_top_at_300_°C_per_s": "5.2e+12", "log10_rate_constant_per_s": {"rev-vdW-DF2": [11.8, 12.0, 12.2], "r²SCAN+rVV10": [11.8, 12.0, 12.1], "optB88-vdW": [11.8, 12.0, 12.2], "RPBE": [10.3, 10.8, 11.1], "range": [1.5, 1.2, 1.1], "range_without_RPBE": [0.0, 0.0, 0.1]}}, "backward": {"rev-vdW-DF2_zero_point_change_to_the_top_eV": 0.06, "rev-vdW-DF2_prefactor_over_the_top_at_300_°C_per_s": "1.3e+13", "log10_rate_constant_per_s": {"rev-vdW-DF2": [-3.5, -0.6, 1.5], "r²SCAN+rVV10": [-5.4, -2.1, 0.2], "optB88-vdW": [-1.7, 0.9, 2.7], "RPBE": [-1.8, 0.9, 2.7], "range": [3.7, 3.0, 2.5], "range_without_RPBE": [3.7, 3.0, 2.5]}}}, "in_rev-vdW-DF2": {"apart": {"Al(CH3CH(CH2)CH3)3Cl*": "C to 1 Ir; Cl to 1 Ir", "Al(CH3CH(CH2)CH3)2Cl*": "Al to 1 Al and 1 Ir; Cl to 1 Al and 1 Ir", "CH3CH(CH2)CH3*": "C to 1 Ir"}, "along_the_path": {"before": {"eV_against_the_top_on_the_structures_mesh": -0.03, "parting_Al1–C15_Å": 2.07, "bonded": "Cl to 1 Ir"}, "top": {"eV_against_the_top_on_the_structures_mesh": 0.0, "parting_Al1–C15_Å": 2.17, "bonded": "C to 1 Ir; Cl to 1 Ir"}, "after": {"eV_against_the_top_on_the_structures_mesh": -0.23, "parting_Al1–C15_Å": 2.62, "bonded": "C to 1 Ir; Cl to 1 Ir"}}, "at_the_top": {"bonds_to_the_slab_Å": {"C15–Ir(s)": [2.47], "Cl41–Ir(s)": [2.54]}, "own_bonds_Å": {"Al1–C2": 1.98, "C2–C5": 1.55, "C5–C7": 1.53, "C5–C11": 1.53, "Al1–C15": 2.17, "C15–C18": 1.52, "C18–H19": 1.14, "C18–C20": 1.53, "C18–C24": 1.53, "Al1–C28": 1.98, "C28–C31": 1.55, "C31–C33": 1.53, "C31–C37": 1.53, "Al1–Cl41": 2.33}, "bader_charge_e": -0.38, "bader_charges_e": {"Al1": 2.25, "C2": -0.67, "C5": 0.08, "C7": 0.02, "C11": 0.02, "C15": -0.59, "C18": 0.06, "C20": 0.02, "C24": 0.02, "C28": -0.67, "C31": 0.08, "C33": 0.01, "C37": 0.03, "Cl41": -0.68}, "work_function_eV": {"clean": 5.18, "with_it": 4.87}, "d_band_centre_of_the_bonded_atoms_when_clean_eV": -1.7, "largest_move_of_a_slab_atom_Å": 0.1, "wavenumbers_cm-1": "308i 32 38 41 43 49 55 63 66 84 98 112 124 129 140 144 159 175 184 206 222 238 239 253 259 269 285 297 347 351 355 368 372 380 414 440 446 577 600 633 642 666 777 800 805 806 889 891 892 922 935 935 937 938 940 950 1003 1011 1039 1053 1074 1125 1130 1139 1159 1160 1165 1169 1174 1245 1253 1284 1287 1290 1293 1299 1340 1341 1350 1359 1359 1372 1392 1396 1418 1423 1425 1429 1429 1431 1437 1438 1442 1447 1450 1451 2305 2753 2757 2839 2899 2905 2909 2912 2912 2918 2919 2926 2937 2947 2965 2971 2980 2980 2982 2987 2993 2994 2998 3000 3003 3008 3019"}}, "notes": ["Whatever has over nine atoms other than H is in a wider cell than the rest. Each energy is taken against its own cell's clean slab."], "doubts": ["Some of these results are doubtful; see the notes after them."], "notes_on_the_results": {"doubts": ["Al(CH3CH(CH2)CH3)3Cl* is 0.13 eV higher in rev-vdW-DF2 in the lowest pose found with no bond past the usual limit."]}, "run_times": ["a search for a fragment's poses with the learned potential PET-MAD (153 atoms): 1,688 s on 16 vCPUs (Intel Xeon).", "a search for a step's saddles with the learned potential PET-MAD, 2 runs (153 atoms): 2,054 to 2,571 s each on 16 vCPUs (AMD EPYC, Intel Xeon).", "rev-vdW-DF2 search for a saddle and its ends in our DFT code, with the learned potential PET-MAD choosing the steps, 7 runs (153 atoms): 199 to 8,361 s each on 16 vCPUs (AMD EPYC, Intel Xeon).", "rev-vdW-DF2 relaxation of a slab in our DFT code (112 atoms): 81 s on 16 vCPUs (AMD EPYC).", "rev-vdW-DF2 single point on a slab in our DFT code, with a search for lower electronic states, 3 runs (112 to 153 atoms): 55 to 534 s each on 16 vCPUs (AMD EPYC, Intel Xeon).", "r²SCAN+rVV10 single point on a slab in our DFT code, with a search for lower electronic states, 2 runs (112 to 153 atoms): 202 to 203 s each on 16 vCPUs (AMD EPYC).", "optB88-vdW single point on a slab in our DFT code, with a search for lower electronic states, 2 runs (112 to 153 atoms): 88 to 121 s each on 16 vCPUs (AMD EPYC).", "RPBE single point on a slab in our DFT code, with a search for lower electronic states, 2 runs (112 to 153 atoms): 48 to 57 s each on 16 vCPUs (AMD EPYC).", "searches for saddles and their ends with a learned potential, and not DFT (153 atoms): 35 s on one shared H100.", "rev-vdW-DF2 force constants of an adsorbate by finite differences in our DFT code, 7 runs (153 atoms): 1,067 to 4,201 s each on 16 vCPUs (AMD EPYC, Intel Xeon)."]}